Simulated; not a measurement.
{"material": "amorphous SiO₂/largely crystalline HfO₂ with an oxide layer of 50% Al and 50% Ra", "family": "dipole layers between amorphous silica and largely crystalline hafnia", "design": {"dopant": "Ra", "codopant": "Al", "share": 50}, "added_cations_1e14_per_cm2": {"Al": 3.63, "Ra": 3.63}, "method": "Learned potentials made this structure. NEP89 quenched the two films, and PET-MAD relaxed them, and then, with every mass set to 25 u, melted the middle of the stack at 5000 K, held it at 3200 K for 4.5 ps, cooled it to 1400 K in 9 ps and then to 100 K, and relaxed it. r²SCAN at 500 eV (PAW, Γ point, dipole correction) then relaxed it for up to 12 steps, towards 0.12 eV/Å. Atoms tagged 0 stayed where the potentials put them, and those tagged 2 moved as one body. The undoped stacks' and crystalline oxides' values were calculated beforehand in the DFT code, with the same PAW files. A threshold shift is the vacuum step of a blank, which is the same stack with a layer of HfO₂, less this stack's.", "check_against_measurements": "This method missed its check: for six elements, differences between mean shifts were 0.32 V off, where 0.25 was allowed and predicting no change gives 0.44. That supports a large change's direction, and not its size. The other quantities are unchecked. Measured with Al alone, in other stacks: +40 mV for each 10¹⁴/cm² (Suarez-Segovia et al., IEEE Electron Device Letters), and +0.12 V for 0.56 nm of its oxide (Zheng et al., IEEE Transactions on Electron Devices, 2022). No measured shift was compared for Ra.", "limits": "There is no silicon channel, gate metal or fixed charge, and the layer was put at the interface by hand. The potentials have no explicit long-range electrostatics. PET-MAD's energies favour large dipoles more than r²SCAN's do, so it probably exaggerates differences between layers. The slab's free faces can set its gap. The melt's height is fixed by an assumed volume for each oxide, which the added thickness mostly repeats.", "note": "This is one small glass. Its step scatters from glass to glass by 0.6 to 1.2 V, depending on the layer, so only the mean of many is a prediction. A state's shares are as the DFT code divides it among the atoms, and another division would give other shares.", "zero_of_the_shifts": "The blank only adds HfO₂ to HfO₂, which should shift nothing, yet its vacuum step lies 0.26 ± 0.05 V from that of the stack with no layer, for an unknown cause. So the zero of these shifts is unsure by about that much, and those from the blank were mostly more negative than the measured ones.", "threshold_shift_of_all_cells_V": {"mean": -0.494, "standard_error": 0.077, "cells": 127, "mean_from_the_stack_with_no_layer": -0.227}, "r2SCAN": {"vacuum_step_hafnia_less_silica_eV": -1.56, "slab_gap_eV": 4.516, "highest_filled_state_shares": {"O": 0.95, "Si": 0.0, "Hf": 0.05, "Al": 0.0, "Ra": 0.0}, "lowest_empty_state_shares": {"O": 0.4, "Si": 0.0, "Hf": 0.59, "Al": 0.0, "Ra": 0.0}, "threshold_shift_V": -0.063, "largest_force_left_eV_per_angstrom": 0.085, "dopants": {"Al": {"effective_coordination_number": 3.91, "oxygen_bond_angstrom": 1.754, "share_of_its_oxygens_on_Si": 0.53, "share_of_its_oxygens_on_Hf": 0.4}, "Ra": {"effective_coordination_number": 6.08, "oxygen_bond_angstrom": 2.823, "share_of_its_oxygens_on_Si": 0.29, "share_of_its_oxygens_on_Hf": 0.71}}, "Si_O_Si_bridges": 42, "oxygens_on_one_Si": 12, "O_O_bonds": 0}, "structure_from_the_learned_potentials": {"cell_angstrom": [10.5, 10.5, 29.0], "elements": "O Si O Si O O O Si Si Si Si O O O O O O O Si O O O O O O O O Si Si O O O Si Si Si Si O O O O O Si O Si Si O O Si O O O Si Si Si O O Si O O O O O O O O O O Si Si O O Si O O O O Hf O Hf O Hf O O O O O O O Hf O O O O Hf O Hf Hf Hf Hf Hf O O O O O O O O Hf Hf O O O O O O O O Hf Hf O O Hf O Hf O O Hf O Hf O Hf O O Hf O Hf O Hf Hf O Hf O O Al Al Ra Al O O O Ra Al O O O O O O O Ra Ra", "tags": "111000110111011110001100110111010010110011110001111000000001000001000001122112111111121221121221221122221211112111222112122222222112112122121122111111111111111111", "positions_angstrom": [[7.169, 5.484, 9.82], [10.345, 5.584, 13.473], [6.27, 2.813, 9.507], [8.991, 2.382, 6.33], [5.299, 9.043, 7.229], [9.316, 6.219, 5.244], [0.371, 5.198, 11.954], [1.132, 9.005, 10.822], [4.609, 7.704, 7.812], [0.306, 4.598, 10.389], [6.295, 3.031, 12.486], [2.456, 8.05, 10.672], [9.418, 9.768, 7.591], [8.35, 1.321, 10.163], [10.188, 3.109, 10.662], [4.575, 7.035, 11.879], [4.298, 5.102, 9.563], [3.86, 3.095, 8.117], [1.38, 1.75, 6.689], [6.755, 5.609, 5.236], [8.772, 5.932, 13.649], [4.722, 7.836, 9.407], [10.026, 8.776, 5.243], [5.055, 3.831, 5.977], [7.825, 3.133, 12.01], [9.686, 1.445, 12.623], [8.08, 2.36, 7.684], [5.121, 5.826, 12.78], [7.594, 6.354, 14.712], [2.744, 10.254, 16.834], [10.437, 7.407, 7.441], [5.658, 1.62, 11.984], [5.292, 5.45, 5.91], [2.692, 6.386, 6.261], [2.631, 0.854, 9.391], [8.342, 5.941, 8.87], [5.588, 4.46, 11.843], [0.023, 4.309, 14.461], [0.071, 2.704, 6.602], [8.96, 0.892, 5.625], [1.794, 4.352, 9.712], [4.289, 0.728, 11.791], [8.404, 9.954, 19.623], [4.061, 8.167, 10.822], [9.948, 10.167, 6.093], [8.339, 5.241, 7.429], [8.464, 3.611, 5.411], [7.315, 1.711, 8.957], [1.582, 10.45, 10.219], [4.552, 9.662, 11.338], [3.961, 5.262, 13.791], [4.161, 2.634, 6.595], [5.199, 0.071, 7.744], [8.218, 5.172, 5.81], [0.951, 0.298, 6.09], [2.693, 2.35, 5.923], [10.4, 7.28, 5.811], [2.547, 5.174, 7.354], [3.906, 0.121, 8.722], [10.405, 8.551, 9.852], [8.208, 7.57, 8.71], [5.4, 6.366, 7.277], [3.919, 6.022, 5.226], [6.625, 0.3, 8.451], [1.715, 1.569, 8.252], [3.38, 1.601, 10.686], [4.995, 1.237, 6.618], [9.597, 8.398, 8.441], [3.162, 4.442, 8.682], [3.12, 7.67, 7.155], [1.366, 6.71, 5.409], [9.021, 2.176, 11.371], [10.222, 4.359, 17.644], [1.832, 9.738, 23.769], [1.833, 6.241, 23.774], [5.37, 8.314, 17.884], [6.221, 6.262, 17.914], [1.83, 2.738, 23.77], [6.617, 2.952, 18.497], [10.309, 6.201, 19.986], [4.337, 0.99, 19.677], [10.233, 8.385, 17.729], [3.029, 2.194, 18.756], [2.551, 7.594, 18.63], [5.777, 0.897, 18.219], [4.237, 4.491, 21.76], [7.568, 4.822, 18.876], [9.486, 4.496, 21.759], [2.983, 7.989, 23.345], [5.543, 9.712, 20.14], [0.348, 9.563, 20.065], [9.49, 7.988, 21.76], [0.837, 6.732, 14.05], [2.979, 0.989, 23.342], [6.758, 0.991, 21.956], [3.014, 6.384, 15.216], [0.397, 9.739, 22.24], [5.648, 6.24, 22.244], [4.194, 8.179, 19.601], [9.412, 8.026, 19.594], [9.483, 0.995, 21.757], [1.512, 4.491, 21.955], [9.523, 9.743, 23.708], [9.521, 2.743, 23.71], [5.222, 6.409, 19.763], [9.525, 6.24, 23.716], [6.308, 6.467, 13.67], [8.48, 2.334, 18.974], [1.554, 9.346, 18.262], [9.465, 4.354, 19.429], [6.762, 4.492, 21.954], [5.254, 4.375, 17.85], [0.222, 2.806, 20.139], [4.635, 6.24, 16.307], [4.233, 0.99, 21.76], [7.084, 6.24, 23.773], [4.274, 9.741, 23.718], [6.678, 2.675, 16.517], [5.316, 3.927, 15.794], [8.228, 0.991, 23.342], [3.014, 9.938, 19.592], [4.274, 6.238, 23.713], [8.233, 7.99, 23.344], [1.517, 7.99, 21.954], [2.979, 4.488, 23.344], [7.081, 2.742, 23.771], [6.764, 7.989, 21.956], [5.644, 2.742, 22.244], [7.083, 9.739, 23.77], [9.847, 0.994, 19.606], [0.616, 0.751, 18.074], [5.645, 9.739, 22.245], [8.008, 10.004, 16.759], [7.714, 7.606, 18.61], [0.394, 2.741, 22.241], [2.695, 8.301, 14.719], [8.231, 4.491, 23.343], [1.508, 0.99, 21.953], [2.332, 1.674, 16.979], [0.396, 6.241, 22.244], [2.002, 5.168, 16.34], [6.878, 9.66, 18.384], [4.239, 7.996, 21.763], [4.271, 2.74, 23.712], [5.847, 4.436, 9.935], [1.012, 8.533, 14.032], [1.605, 2.378, 13.005], [9.211, 8.773, 16.23], [7.083, 5.388, 15.932], [9.799, 5.52, 9.545], [5.479, 2.659, 20.146], [4.773, 9.885, 15.145], [0.583, 4.193, 16.145], [3.561, 0.676, 13.212], [10.416, 9.348, 15.116], [0.815, 9.103, 12.388], [6.104, 3.218, 14.047], [0.884, 2.462, 15.905], [3.797, 2.612, 15.938], [8.037, 7.721, 15.428], [8.799, 1.651, 15.233], [2.87, 4.82, 19.242]]}, "structure_after_r2SCAN": {"cell_angstrom": [10.5, 10.5, 29.0], "elements": "O Si O Si O O O Si Si Si Si O O O O O O O Si O O O O O O O O Si Si O O O Si Si Si Si O O O O O Si O Si Si O O Si O O O Si Si Si O O Si O O O O O O O O O O Si Si O O Si O O O O Hf O Hf O Hf O O O O O O O Hf O O O O Hf O Hf Hf Hf Hf Hf O O O O O O O O Hf Hf O O O O O O O O Hf Hf O O Hf O Hf O O Hf O Hf O Hf O O Hf O Hf O Hf Hf O Hf O O Al Al Ra Al O O O Ra Al O O O O O O O Ra Ra", "tags": "111000110111011110001100110111010010110011110001111000000001000001000001122112111111121221121221221122221211112111222112122222222112112122121122111111111111111111", "positions_angstrom": [[7.173, 5.47, 9.814], [10.261, 5.439, 13.358], [6.299, 2.793, 9.482], [8.991, 2.382, 6.33], [5.299, 9.043, 7.229], [9.316, 6.219, 5.244], [0.386, 5.1, 11.874], [1.145, 8.923, 10.768], [4.609, 7.704, 7.812], [0.303, 4.559, 10.31], [6.329, 2.87, 12.29], [2.435, 7.934, 10.55], [9.418, 9.768, 7.591], [8.402, 1.224, 10.08], [10.192, 3.068, 10.486], [4.511, 6.895, 11.805], [4.315, 5.111, 9.525], [3.86, 3.095, 8.117], [1.38, 1.75, 6.689], [6.755, 5.609, 5.236], [8.674, 5.736, 13.405], [4.756, 7.804, 9.393], [10.026, 8.776, 5.243], [5.055, 3.831, 5.977], [7.878, 2.999, 11.897], [9.839, 1.361, 12.443], [8.08, 2.36, 7.684], [5.049, 5.645, 12.654], [7.55, 6.127, 14.534], [2.738, 9.994, 16.572], [10.437, 7.407, 7.441], [5.693, 1.452, 11.799], [5.292, 5.45, 5.91], [2.692, 6.386, 6.261], [2.613, 0.818, 9.381], [8.342, 5.941, 8.87], [5.577, 4.315, 11.712], [-0.088, 4.137, 14.304], [0.071, 2.704, 6.602], [8.96, 0.892, 5.625], [1.812, 4.338, 9.686], [4.27, 0.628, 11.751], [8.391, 9.623, 19.374], [4.026, 8.065, 10.786], [9.948, 10.167, 6.093], [8.339, 5.241, 7.429], [8.464, 3.611, 5.411], [7.337, 1.682, 8.943], [1.585, 10.352, 10.14], [4.482, 9.548, 11.331], [3.862, 5.041, 13.601], [4.161, 2.634, 6.595], [5.199, 0.071, 7.744], [8.218, 5.172, 5.81], [0.951, 0.298, 6.09], [2.693, 2.35, 5.923], [10.4, 7.28, 5.811], [2.547, 5.174, 7.354], [3.906, 0.121, 8.722], [10.376, 8.506, 9.85], [8.208, 7.57, 8.71], [5.4, 6.366, 7.277], [3.919, 6.022, 5.226], [6.625, 0.3, 8.451], [1.715, 1.569, 8.252], [3.332, 1.541, 10.692], [4.995, 1.237, 6.618], [9.597, 8.398, 8.441], [3.162, 4.442, 8.682], [3.12, 7.67, 7.155], [1.366, 6.71, 5.409], [9.109, 2.096, 11.25], [10.203, 4.084, 17.426], [1.785, 9.404, 23.476], [1.786, 5.906, 23.48], [5.369, 7.997, 17.611], [6.209, 5.924, 17.688], [1.784, 2.403, 23.476], [6.602, 2.62, 18.233], [10.308, 5.873, 19.732], [4.29, 0.674, 19.373], [10.218, 8.048, 17.464], [2.985, 1.887, 18.481], [2.561, 7.295, 18.229], [5.722, 0.556, 17.92], [4.19, 4.156, 21.466], [7.543, 4.49, 18.648], [9.44, 4.162, 21.465], [2.936, 7.654, 23.051], [5.507, 9.391, 19.861], [0.337, 9.238, 19.777], [9.444, 7.654, 21.467], [0.716, 6.575, 14.0], [2.933, 0.654, 23.048], [6.711, 0.656, 21.663], [2.999, 6.142, 15.105], [0.35, 9.404, 21.946], [5.601, 5.906, 21.95], [4.169, 7.862, 19.28], [9.404, 7.695, 19.311], [9.437, 0.66, 21.464], [1.465, 4.156, 21.662], [9.476, 9.408, 23.414], [9.474, 2.408, 23.416], [5.176, 6.099, 19.518], [9.478, 5.906, 23.422], [6.217, 6.269, 13.568], [8.464, 2.013, 18.717], [1.538, 9.053, 17.945], [9.432, 4.02, 19.182], [6.715, 4.157, 21.66], [5.24, 4.04, 17.633], [0.21, 2.472, 19.861], [4.635, 5.905, 16.119], [4.186, 0.655, 21.466], [7.037, 5.905, 23.479], [4.227, 9.407, 23.424], [6.69, 2.382, 16.268], [5.302, 3.621, 15.588], [8.182, 0.656, 23.048], [2.976, 9.604, 19.307], [4.227, 5.903, 23.419], [8.187, 7.655, 23.05], [1.47, 7.655, 21.66], [2.933, 4.153, 23.05], [7.034, 2.408, 23.477], [6.717, 7.654, 21.662], [5.597, 2.407, 21.95], [7.036, 9.404, 23.477], [9.832, 0.671, 19.312], [0.579, 0.444, 17.777], [5.598, 9.404, 21.951], [7.99, 9.742, 16.536], [7.696, 7.285, 18.372], [0.348, 2.406, 21.947], [2.702, 8.041, 14.582], [8.184, 4.156, 23.05], [1.462, 0.655, 21.659], [2.304, 1.397, 16.698], [0.35, 5.907, 21.95], [1.995, 4.842, 16.134], [6.869, 9.343, 18.134], [4.192, 7.661, 21.469], [4.224, 2.405, 23.418], [5.858, 4.416, 9.858], [1.035, 8.345, 13.942], [1.736, 2.482, 12.887], [9.2, 8.529, 16.017], [7.095, 5.144, 15.757], [9.812, 5.528, 9.506], [5.449, 2.3, 19.872], [4.824, 9.649, 14.993], [0.539, 3.938, 15.93], [3.597, 0.637, 13.184], [10.426, 9.191, 14.988], [0.863, 8.964, 12.329], [6.114, 3.045, 13.841], [0.869, 2.229, 15.634], [3.786, 2.317, 15.685], [8.038, 7.484, 15.222], [8.873, 1.363, 14.946], [2.792, 4.501, 18.978]]}, "run_times": ["melt and quench of 2 cells with the learned potential PET-MAD, 64 runs (162 atoms): 1,942 to 4,843 s each on 4 vCPUs (AMD EPYC, Intel Xeon).", "r²SCAN relaxation, 128 runs (162 atoms): 213 to 3,487 s each on 16 vCPUs (AMD EPYC, Intel Xeon).", "HSE06 single point, 4 runs (162 atoms): 489 to 642 s each on 16 vCPUs (AMD EPYC)."]}